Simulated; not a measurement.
{"formula": "AgCu2NiCl6", "space_group": "P-1", "property": "Bader charges", "method": {"name": "r²SCAN+U (U = 3 eV on Cu and 2.4 eV on Ni), with Bader's analysis of the density", "program": "our DFT code", "known_error": "In our tests on over 100 crystals, our DFT code's and VASP's mean charges of an element differed by 0.01 e in the median, and by about 0.3 e at most, in perchlorates, where our DFT code's match a calculation with all the electrons."}, "notes": ["A Bader charge is not an oxidation state: in a salt it's usually smaller, and in an alloy it also counts how the atoms share the space.", "Our own script averages the atoms' charges, and gives any maximum of the density on a bond between two like atoms of a non-metal or metalloid to those atoms.", "Electrons between the atoms, as in an electride, count as an atom's unless the density has a maximum there.", "The remaining notes are on the crystal's structure and ground state.", "r²SCAN+U can choose the wrong magnetic order, or give one to a crystal that really has none.", "With a U, an order of the d orbitals can distort a crystal far more than it really does."], "caution": "The crystal's structure or ground state is in some doubt; see the notes after the results.", "values": {"mean_charges_e": {"Ag": 0.7, "Cu": 0.8, "Ni": 1.18, "Cl": -0.58}, "mean_basin_volumes_Å3": {"Ag": 18.7, "Cu": 14.8, "Ni": 10.2, "Cl": 25.2}}, "structure": {"cell": {"a": 6.246, "b": 6.4, "c": 6.96, "alpha": 64.05, "beta": 63.87, "gamma": 61.37}, "sites": [["Ag", "1a", 0, 0, 0], ["Cu", "2i", 0.2202, 0.2331, 0.2972], ["Ni", "1h", 0.5, 0.5, 0.5], ["Cl", "2i", 0.114, 0.4164, 0.736], ["Cl", "2i", 0.2685, 0.8821, 0.2665], ["Cl", "2i", 0.4278, 0.7285, 0.7349]], "relaxed_in": "r²SCAN+U (U = 3 eV on Cu and 2.4 eV on Ni)", "starting_structure": "a calculated one from the Alexandria database"}, "ground_state": {"method": "r²SCAN+U", "program": "our DFT code", "energy_above_hull_meV_per_atom": 68, "magnetic_order": "ferrimagnetic"}, "notes_on_the_results": {"notes": ["The remaining notes are on the crystal's structure and ground state.", "The crystal's relaxation began in space group R-3 with 10 atoms in the primitive cell, and didn't keep that symmetry.", "The crystal comes out as a metal with its U, which suits insulators: a U favours moments, and an order of charges or orbitals that would open a gap can be missed."]}, "run_times": {"this_property": ["Our DFT code, r²SCAN+U single point with Bader charges (10 atoms, 448 k-points, spin-polarised): 1.9 min on 16 vCPUs (Intel Xeon)."]}}